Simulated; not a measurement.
{"formula": "AgSCl5", "space_group": "Imma", "property": "effective masses", "method": {"name": "r²SCAN+rVV10 without spin–orbit coupling or phonons, as the bare bands' conductivity masses, averaged over each edge's carriers at 300 K", "program": "The DFT code and BoltzTraP2 26.3.1", "known_error": "In our tests against HSE06 with spin–orbit coupling, r²SCAN's mean masses were 8% off for the electrons of 12 semiconductors and 13% off for the holes of nine, which were mostly too light."}, "notes": ["The layers lie in the ab plane.", "A carrier's mass is the harmonic mean over directions.", "The distance to the next band is the least at one k-point, among the states within 0.1 eV of the edge.", "Coordinates of k are in the reciprocal axes of the conventional cell.", "The remaining notes are on the crystal's structure and ground state.", "r²SCAN+rVV10 puts Cu's and Ag's filled d levels too high, so such a compound's gap is typically 1 to 2 eV too narrow, and can close."], "caution": "Some of these results are doubtful; see the notes after them.", "structure": {"cell": {"a": 6.949, "b": 8.384, "c": 13.168}, "sites": [["Ag", "4c", 0.25, 0.25, 0.25], ["S", "4e", 0, 0.25, 0.6472], ["Cl", "4e", 0, 0.25, 0.1093], ["Cl", "8h", 0, 0.0296, 0.3371], ["Cl", "8i", 0.2279, 0.25, 0.552]], "relaxed_in": "r²SCAN+rVV10", "starting_structure": "a calculated one from the Alexandria database"}, "values": {"electron_mass_mₑ": 0.49, "electron_masses_by_direction_mₑ": {"along b": 0.18, "along a": 2.6, "along c": 49}, "electron_mass_within_layers_mₑ": 0.33, "electron_density_of_states_mass_mₑ": 2.4, "effective_density_of_conduction_states_at_300_K_per_cm3": 9.2e+19, "conduction_bottom_at": "zone-boundary point k = (0, 0.5, 0.5)", "distance_to_the_next_conduction_band_eV": 0.15, "hole_mass_mₑ": 2.4, "hole_masses_by_direction_mₑ": {"along b": 2.1, "along a": 2.4, "along c": 2.8}, "hole_mass_within_layers_mₑ": 2.2, "hole_density_of_states_mass_mₑ": 3.1, "effective_density_of_valence_states_at_300_K_per_cm3": 1.4e+20, "valence_top_at": "zone-boundary point k = (0, 0, 1)", "distance_to_the_next_valence_band_eV": 0.03}, "ground_state": {"method": "r²SCAN+rVV10", "program": "dft", "energy_above_hull_meV_per_atom": 89, "magnetic_order": "none"}, "notes_on_the_results": {"notes": ["HSE06 puts the valence top at Γ, so the holes' masses may differ from these.", "The remaining notes are on the crystal's structure and ground state.", "Another structure of this formula, one built by analogy with a form of AuSCl₅, in space group P2_1/c, lies 23 meV per atom below the crystal."]}, "run_times": {"this_property": ["r²SCAN+rVV10 single point with band energies, 6 runs (14 atoms, 32 k-points): from 11 s (bands at 33 k-points) to 27 s (bands at 320 k-points) on 16 vCPUs (Intel Xeon), summing to 2.0 min.", "BoltzTraP2, band interpolation and Boltzmann transport (14 atoms, 4 bands, 706 irreducible k-points): 25 s on 4 vCPUs (AMD EPYC).", "Together these used 34 vCPU-minutes."]}}